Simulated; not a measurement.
{"formula": "C23H14Br2O", "space_group": "P-1", "property": "orbital make-up of the electronic states", "method": {"name": "r²SCAN+rVV10, with Löwdin's projections of the states", "program": "our DFT code", "known_error": "In our tests on 61 crystals, our DFT code and VASP agreed within 0.05 eV on a centre and 1 point on a share nine times in ten, but another choice of orbitals often changes a share by 10 to 60% of itself, and typically moves a centre by 0.1 eV, or by 0.3 for an early metal's d and 0.7 for a metal's p."}, "notes": ["Our DFT code projects the states on free atoms' orbitals, made orthogonal by Löwdin's method, and our own script averages over energy, so counts and shares are approximate.", "A shell's centre is the mean energy of the middle 80% of its filled states, over all its element's atoms, and its marks are the means around their 10% and 90% points. Its count includes its share of the bonds, so a formally empty shell has one too.", "What a shell has below the lowest energy that is counted, as in the 2s bands of N, O and F, is left out, so its count can be short.", "Energies are from the valence-band top, and states are counted down to −12 eV. A shell may have gaps between its marks, so its centre is a mean and needn't be a level. Weight in a distant band can pull a mark far out, and the centre too.", "The shares of the highest filled and the lowest empty state are means over any states that are degenerate with them. Those within 0.3 eV can differ, since a flatter band nearby can outweigh that state.", "The rest of the states lies in shells that aren't named, such as most elements' outer s, or in no orbital, as between the atoms.", "These states are calculated without spin–orbit coupling, which would split Br 4p.", "The remaining notes are on the crystal's structure and ground state.", "In a crystal of molecules, the gap in r²SCAN+rVV10 was typically 35 to 45% narrower than by G₀W₀ in our tests."], "values": {"filled_shells": {"C 2p": {"electrons_per_atom": 2.8, "centre_eV": -4.9, "lower_mark_eV": -9.7, "upper_mark_eV": -1.1}, "H 1s": {"electrons_per_atom": 0.7, "centre_eV": -5.89, "lower_mark_eV": -10.0, "upper_mark_eV": -3.1}, "O 2p": {"electrons_per_atom": 4.6, "centre_eV": -3.46, "lower_mark_eV": -6.8, "upper_mark_eV": -0.7}, "Br 4p": {"electrons_per_atom": 5.0, "centre_eV": -2.62, "lower_mark_eV": -5.7, "upper_mark_eV": -1.2}}, "shares_within_0.3_eV_of_the_valence_band_top_percent": {"C 2p": 78, "Br 4p": 20, "O 2p": 1, "the rest": 1}, "shares_within_0.3_eV_of_the_conduction_band_bottom_percent": {"C 2p": 78, "O 2p": 17, "Br 4p": 1, "the rest": 4}, "shares_of_the_highest_filled_state_percent": {"C 2p": 84, "Br 4p": 14, "the rest": 1}, "shares_of_the_lowest_empty_state_percent": {"C 2p": 79, "O 2p": 14, "Br 4p": 1, "H 1s": 1, "the rest": 5}}, "structure": {"cell": {"a": 9.903, "b": 10.133, "c": 10.522, "alpha": 108.41, "beta": 97.97, "gamma": 113.71}, "sites": [["C", "2i", -0.0006, 0.1536, 0.1496], ["C", "2i", 0.0324, 0.8304, 0.9753], ["C", "2i", 0.0856, 0.2232, 0.966], ["C", "2i", 0.1507, 0.1928, 0.2183], ["C", "2i", 0.1697, 0.8309, 0.4398], ["C", "2i", 0.1796, 0.1682, 0.3488], ["C", "2i", 0.2362, 0.2651, 0.035], ["C", "2i", 0.2293, 0.576, 0.6651], ["C", "2i", 0.2356, 0.747, 0.3696], ["C", "2i", 0.2469, 0.6046, 0.8062], ["C", "2i", 0.2446, 0.9349, 0.5826], ["C", "2i", 0.2695, 0.2518, 0.1614], ["C", "2i", 0.2813, 0.4792, 0.5861], ["C", "2i", 0.3143, 0.5334, 0.8671], ["C", "2i", 0.3403, 0.2071, 0.4221], ["C", "2i", 0.3507, 0.4081, 0.6463], ["C", "2i", 0.3651, 0.4357, 0.7877], ["C", "2i", 0.378, 0.7605, 0.436], ["C", "2i", 0.3813, 0.9493, 0.6509], ["C", "2i", 0.4066, 0.1233, 0.3514], ["C", "2i", 0.4142, 0.3117, 0.5667], ["C", "2i", 0.4473, 0.6742, 0.367], ["C", "2i", 0.4532, 0.8652, 0.5819], ["H", "2i", 0.0603, 0.2337, 0.8672], ["H", "2i", 0.0916, 0.891, 0.8049], ["H", "2i", 0.0604, 0.8194, 0.3885], ["H", "2i", 0.1496, 0.8609, 0.0283], ["H", "2i", 0.1759, 0.6301, 0.6166], ["H", "2i", 0.1904, 0.9996, 0.636], ["H", "2i", 0.2059, 0.6798, 0.8678], ["H", "2i", 0.2711, 0.462, 0.4774], ["H", "2i", 0.3247, 0.5525, 0.9762], ["H", "2i", 0.3285, 0.3077, -0.0096], ["H", "2i", 0.3481, 0.0424, 0.2418], ["H", "2i", 0.3878, 0.2869, 0.2152], ["H", "2i", 0.416, 0.3784, 0.8342], ["H", "2i", 0.3866, 0.591, 0.2584], ["O", "2i", 0.0756, 0.1131, 0.3971], ["Br", "2i", 0.1325, 0.6087, 0.1765], ["Br", "2i", 0.4716, 0.0832, 0.8464]], "relaxed_in": "r²SCAN+rVV10", "starting_structure": "a measured one from the Crystallography Open Database"}, "ground_state": {"method": "r²SCAN+rVV10", "program": "our DFT code", "energy_above_hull_meV_per_atom": 199, "magnetic_order": "none"}, "notes_on_the_results": {"notes": ["The remaining notes are on the crystal's structure and ground state.", "Its volume ends 6% smaller than in the measured structure from which it began. The calculation leaves out thermal and zero-point expansion."]}, "run_times": {"this_property": ["Our DFT code, r²SCAN+rVV10 single point with density of states (80 atoms, 3×3×3 k-mesh, 294-point k-mesh for the density of states): 10 min on 16 vCPUs (Intel Xeon)."]}}